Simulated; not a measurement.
{"title": "Selective deposition: MoCl₅ [molybdenum pentachloride] on a layer of the inhibitor Si(nPr)(OMe)₃ [trimethoxy(propyl)silane] on TiN(111), with a full layer of O in the places of the next N, and H on one O in three", "layer": {"each_molecule_binds_by": "Si(nPr)(OMe)₃ + H* → SiC₅H₁₃O₂* + CH₄O", "molecules_in_the_full_cell": 3, "molecules_per_nm2": 1.8, "note": "The layer is taken as given here, whether or not it would form and last at a process's temperature."}, "notation": "A star marks what is bound to the surface, and an inhibitor's group is written as its formula in square brackets.", "series": [{"series": "Selective deposition: MoCl₅ [molybdenum pentachloride] on a layer of Si(nPr)(OMe)₃ [trimethoxy(propyl)silane] on each surface", "what_changes": "the surface"}, {"series": "Selective deposition: each precursor on a layer of Si(nPr)(OMe)₃ [trimethoxy(propyl)silane] on TiN(111), with a full layer of O in the places of the next N, and H on one O in three", "what_changes": "the precursor"}, {"series": "Selective deposition: MoCl₅ [molybdenum pentachloride] on a layer of each inhibitor on TiN(111), with a full layer of O in the places of the next N, and H on one O in three", "what_changes": "the inhibitor"}], "method": {"slab": "The slab was cut from the bulk crystal, with 7 atomic layers, of which 4 are Ti. The lowest 3 are held at the bulk's places. A held layer of O covers its back. Its pattern was then repeated in a wider cell. Learned potentials proposed the layer's packing. For this record DFT relaxed all but the 84 held atoms of the slab's 256 (Ti₈₄Si₃C₁₅H₄₃N₆₃O₄₈), in a periodic cell of 13.69 by 13.69 Å at 120° (1.62 nm²) that is 27.5 Å high. Those atoms and that height are the full layer's.", "dft": "Plane-wave PAW DFT, with a cutoff of 540 eV (around which the plane waves fade out), a 2×2 mesh of k-points shifted from Γ by 0.5 and 0.5 of a step, Gaussian smearing of 0.2 eV and a dipole correction. Each gas is one molecule in a box, at the same cutoff. Structures were converged on r²SCAN+rVV10's own forces, to 0.05 eV/Å, or at worst 0.1, unless a doubt says otherwise, by our optimiser, in which a learned potential only chooses the next point. Each energy is then a single point with a search for lower electronic states, magnetic ones included. The values in optB88-vdW and rev-vdW-DF2 are such single points on r²SCAN+rVV10's structures, and not those methods' own minima or saddles.", "search": "The structures were proposed by the potential PET-MAD (PET-MAD-S 1.6, learned from r²SCAN without spin), with D3(BJ) added. For binding, the whole precursor was dropped on the layer from up to 40 starts, and the lowest were briefly annealed with the layer. A reaction's own start counts as bound too, unless the potential's way in to it has a hump that would hinder it. A lower start behind such a hump is noted, or listed as a reaction if it binds by over 1.8 eV. Each search's energies count from the lowest, in DFT, of a few forms of the layer alone, among them any lower one that it had itself made. These reactions were searched, unless a note says otherwise: the sort that is fastest on the clean face and up to two others, at the roomiest places that the layer leaves, and the likeliest of a few sorts of attack on the inhibitor. For each, the precursor was lowered into the layer from up to 40 starts, held with its bonds half made, and annealed. The lowest structures were climbed to saddles, or scanned along those bonds. Where the top was low, the precursor was also drawn back out by stages, to look for a higher point on its way in. DFT then converged the best path's top and its products, but didn't follow the path between them. A saddle has a negative curvature in DFT along the reacting bonds, and may have soft unstable motions besides. Where none was reached, the top is a structure that springs held, without the springs' energy, which can lie above or below the true saddle. Where the way in has a top too, the values are for the one whose free energy at 500 K is estimated to be higher, and each rate takes whichever is higher by its own method and temperature. One search or more was repeated with springs that keep the face's reacting atoms or the attacked inhibitor in place, as its first path had strayed. That can also bar a real path, such as one that pulls an atom out of the face. A second learned potential also annealed some of the best structures, and its structure is used where DFT found that clearly lower. A lower pose or path, or another reaction altogether, may exist.", "warnings": "The optimiser's points go through the program's interface for dynamics, which can warn of a trajectory's energy whenever the search jumps to an unrelated structure. A real change of electronic state at a given structure shows against its single point, and is then listed as a doubt.", "states": "All of these are r²SCAN+rVV10's, unless a key names another method. An atom's number is its place in the cell, and a bonded neighbour is any atom within about 1.3 times the sum of the covalent radii, which at a saddle can be a mere contact. Energies count from the surface before the step, with any arriving gas far away. Atoms' moments are Hirshfeld's. The dipole is the whole cell's, and is positive where its positive end is on top. The room above a site is the mean distance to the inhibitors' nearest heavy atom from points 1.5, 3 and 4.5 Å above it, each counted up to 6 Å. Positions are those of the precursor and the atoms that hold it, with the vacuum along +z.", "rates": "Rates are by transition-state theory, from each named method's energies on r²SCAN+rVV10's structures, with a value for each temperature. The spread is the range of the methods' logarithms. rev-vdW-DF2 and optB88-vdW are close kin, so their agreement shows little. Gases are ideal, with their translation, rigid rotation, symmetry number and spin. Vibrations from the clean face are r²SCAN+rVV10's harmonic ones for the same sort of state without the inhibitor, so they leave out any entropy that crowding takes. Estimated vibrations come from a rule of ours, which turns a gas's rigid motions into soft vibrations and is fitted to calculated ones, so their prefactors are only typical ones. On 919 calculated states, most of them outside that fit, it misses the free energy's thermal part by 12% on average (about 13-fold in a rate at 280 °C), and by far more with bulky ligands, so it's shifted to match a like calculated state where there is one. Every site is taken to cover 0.2 nm², to match the calculated one, to ignore its neighbours and to trap each molecule that strikes it while it's empty. Desorption follows from that by detailed balance. “At once” marks a constant over kT/h, about 10¹³ s⁻¹, where this theory fails and no spread is given. A reaction's rate is how fast an unreacted site is converted for good, if that were its only reaction. A product can fall back until its by-product leaves, or until a further step uses it up, which is assumed to take a second. Only the time that a site spends unreacted is counted, so a rate can exceed that step's. The rate includes the wait for a molecule, so it can't exceed the collisions, and methods that all reach that limit may still differ on the barrier. Tunnelling, other conformers and a weakly bound molecule's free gliding are left out, so the spread isn't the whole error. These are single steps on an ideal face, and not rates of growth."}, "known_errors": ["This method's transition states missed our check against measurements: r²SCAN+rVV10 put 18 of 19, mostly of small molecules on silicon and metals, lower against the gas than experiments do, and was off by 0.38 eV on average (76% of their mean size, or 3.7 decades in a rate at 250 °C), and rev-vdW-DF2 by 0.30 eV (59%). A second check judged r²SCAN+rVV10's mean errors by pass marks that we fixed beforehand. Its measurements are mostly of small molecules, and its desorptions mostly of weakly bound ones, near 200 K. The 55 free-energy barriers to desorption from metals were 22% off, mostly too high, which passes, but is no better than guessing one value for all (rev-vdW-DF2 was 30% off, mostly too low, and misses). Without Au and Ag r²SCAN+rVV10's error is 32%, which would miss. The 31 on bare oxides and graphite were 18% off, which passes (rev-vdW-DF2 was 29% off, and misses). The 20 prefactors of desorption were 1.5 decades off, mostly too high, which only just passes, but is no better than guessing one value for all. The 16 free-energy barriers to a first reaction on metals were 26% off, mostly too low, which misses (rev-vdW-DF2 was 26% off, mostly too low, and misses). The 14 free-energy barriers to a layer's decomposition on metals were 51% off, mostly too high, which misses, and is no better than guessing one value for all (rev-vdW-DF2 was 50% off, and misses). The worst was four times too high, in a perfect layer that left its fragments no free site, and 3 more layers gave no value. The 10 chances that a precursor reacts at a collision were 4.2 decades off, too high in 8, which misses, and is no better than guessing one value for all (rev-vdW-DF2 was 4.0 decades off, too high in 8, and misses). About half of those references are our estimates from the dose that saturates a face, whereas the calculation is for its best site. The 12 chances that H₂ or CH₄ reacts at a collision with a metal were 1.6 decades off, too high in 12, which passes (rev-vdW-DF2 was 1.0 decades off, too high in 10, and passes). The 43 full layers' densities were 27% off, which misses. On metals the outcome was right for 42 of 43 molecules that react on heating, and 18 of 27 that leave whole, which misses. Another 5 of its slowest cases hadn't ended. No rate was checked for a precursor of Mo, Ru or Hf, on a native oxide, or for any precursor on a layer.", "The layer is one packing in a small periodic cell, on an ideal slab, and a missing molecule repeats in every cell. A real layer has a range of gaps, and boundaries and dirt, and can spread aside to make room. A co-reactant can also change it, as by hydrolysing a silane's remaining ligands. So these numbers don't say whether a real film grows. No barrier in a layer has been checked against a measurement.", "Forty cases on layers were searched again, from another seed and with twice the effort. In r²SCAN+rVV10, 76 bound states moved by 0.06 eV on average (5% of the binding), and three were lower by 0.2 to 0.9 eV. 126 reactions' tops moved by 0.15 eV (13% of their mean distance from the gas's level): 12 were lower by 0.2 to 1.3 eV, and 14 higher by 0.2 to 1.0. So the fastest rate at 250 °C moved over a hundredfold on 17 of 75 faces. Both searches share their potentials and their rules for sites, and can miss the same path.", "Outside the rates, energies are electronic ones, extrapolated to no smearing, with no zero-point, thermal or entropy terms and no spin–orbit coupling. They hold for this slab and coverage, and the slab's size wasn't varied for this case.", "These are calculated steps on ideal slabs, and no forecast of whether or where a film grows, even where the methods agree. A rule that we built on such steps called 22 of 50 published cases of selective deposition rightly (44%), where always saying “no selectivity” gets 25.", "Our oxidised TiN ends in a closed, ordered layer, in which each O is bonded to three Ti, with no terminal OH or open Ti. In r²SCAN+rVV10 at 250 °C, eight inhibitors reacted 3 to 26 decades more slowly on it than on our amorphous TiO₂, so a real, disordered oxide on TiN may be far more reactive."], "doubts": ["The full, ordered layer is an idealised ending."], "on_the_full_layer": {"the_layer_alone": {"room_above_the_roomiest_site_Å": 3.9, "work_function_eV": 3.04, "dipole_e_Å": 2.58}, "binding": {"doubts": ["Some of these results are doubtful; see the notes after them."], "value": {"quantity": "adsorption energy of the whole precursor, which is negative where it binds", "eV": {"r²SCAN+rVV10": -2.08, "optB88-vdW": -1.84, "rev-vdW-DF2": -1.5}, "agreement": "The slab's 3 methods with dispersion agree on the sign, and span 0.58 eV, or 28% of r²SCAN+rVV10's value."}, "held_by": "the charge that it has traded with the surface, with no bond or hydrogen bond, going by distances", "shortest_distances_Å": {"its Cl to an inhibitor's H": 2.57}, "height_of_its_Mo_above_the_undisturbed_layer's_highest_heavy_atom_Å": -0.6, "bader_charge_of_the_bound_molecule_e": -0.85, "notes_on_the_results": {"doubts": ["The bound precursor is partly or wholly an ion, with no bond to the face or the layer. Such ions repel, so this binding holds only for about one to a cell, and doesn't show that they would fill the sites. No hybrid checked that transfer of charge, which semilocal functionals tend to overstate."]}}, "reactions": [{"sort": "exchange of its Cl with the face's O–H", "equation": "O–H* + MoCl₅ → O–MoCl₄* + HCl"}, {"sort": "an attack across the Si–O bond that anchors the inhibitor", "equation": "O–[C₅H₁₃O₂Si]* + MoCl₅ → O–MoCl₄* + [C₅H₁₃O₂Si]Cl", "outcome": "DFT converged a saddle, which in the learned potential leads from the whole precursor to the products. On the way in between the inhibitors, the potential found no hump that lay above both its own top of the reaction and a level 1.1 eV under the gas.", "values": [{"quantity": "energy of the saddle, from the layer and the gas apart", "eV": {"r²SCAN+rVV10": 0.34, "optB88-vdW": 0.47, "rev-vdW-DF2": 0.93}, "agreement": "The slab's 3 methods with dispersion agree on the sign, and span 0.59 eV, or 174% of r²SCAN+rVV10's value."}, {"quantity": "barrier, from the bound precursor to the saddle", "eV": {"r²SCAN+rVV10": 2.43, "optB88-vdW": 2.3, "rev-vdW-DF2": 2.43}, "agreement": "The slab's 3 methods with dispersion span 0.13 eV, or 5% of r²SCAN+rVV10's value."}, {"quantity": "reaction energy with all the products on the surface, from the layer and the gas apart", "eV": {"r²SCAN+rVV10": -1.04, "optB88-vdW": -0.56, "rev-vdW-DF2": -0.06}, "agreement": "The slab's 3 methods with dispersion agree on the sign, and span 0.98 eV, or 94% of r²SCAN+rVV10's value."}, {"quantity": "reaction energy with its last product in the gas, from the layer and the gas apart", "eV": {"r²SCAN+rVV10": -0.64, "optB88-vdW": -0.1, "rev-vdW-DF2": 0.04}, "agreement": "The slab's 3 methods with dispersion disagree on the sign, and span 0.68 eV, or 106% of r²SCAN+rVV10's value."}], "states": [{"state": "the reaction's top", "energy_eV": 0.34, "lengths_Å": {"Si236–Cl258": 3.02, "Mo257–O162": 2.72, "Si236–O162": 3.42, "Mo257–Cl258": 3.44}, "height_of_its_Mo_above_the_undisturbed_layer's_highest_heavy_atom_Å": -2.3, "other_changes_among_the_surface's_own_bonds": "O152–Si236 formed, and N108–Ti144, N117–Ti144 and N123–Ti144 parted", "bonded_neighbours_Å": {"O162": "Ti144 1.88, Ti127 2.04, Ti137 2.08", "Si236": "O248 1.66, O253 1.68, O152 1.69, C239 1.84", "Mo257": "O253 2.26, O248 2.27, Cl259 2.30, Cl260 2.41, Cl261 2.46, Cl262 2.52", "Cl258": "none"}, "bader_charges_e": {"O162": -1.26, "Si236": 3.16, "Mo257": 1.76, "Cl258": -0.76}, "moments_muB": {"cell": 0.99, "O162": 0.0, "Si236": 0.0, "Mo257": 1.07, "Cl258": 0.01}, "work_function_eV": 4.97, "dipole_e_Å": 0.85}, {"state": "the products on the surface", "energy_eV": -1.04, "lengths_Å": {"Si236–Cl258": 2.06, "Mo257–O162": 2.61, "Si236–O162": 4.35, "Mo257–Cl258": 4.43}, "height_of_its_Mo_above_the_undisturbed_layer's_highest_heavy_atom_Å": -2.4, "other_changes_among_the_surface's_own_bonds": "N108–Ti144, N117–Ti144 and N123–Ti144 parted", "bonded_neighbours_Å": {"O162": "Ti144 1.90, Ti127 2.05, Ti137 2.11", "Si236": "O253 1.60, O248 1.68, C239 1.85, Cl258 2.06", "Mo257": "O248 2.19, Cl259 2.33, Cl261 2.42, Cl260 2.43, Cl262 2.45", "Cl258": "Si236 2.06"}, "bader_charges_e": {"O162": -1.27, "Si236": 3.14, "Mo257": 1.59, "Cl258": -0.79}, "moments_muB": {"cell": 2.02, "O162": 0.01, "Si236": 0.01, "Mo257": 2.09, "Cl258": 0.0}, "work_function_eV": 4.26, "dipole_e_Å": 1.49}, {"state": "the surface without what leaves", "energy_eV": -0.64, "lengths_Å": {"Mo257–O162": 2.12}, "height_of_its_Mo_above_the_undisturbed_layer's_highest_heavy_atom_Å": -2.8, "other_changes_among_the_surface's_own_bonds": "N108–Ti144, N117–Ti144 and N123–Ti144 parted", "bonded_neighbours_Å": {"O162": "Ti144 1.97, Ti127 2.09, Ti137 2.14, Mo257 2.12", "Mo257": "O162 2.12, Cl259 2.33, Cl260 2.40, Cl262 2.45, Cl261 2.49"}, "bader_charges_e": {"O162": -1.27, "Mo257": 1.57}, "moments_muB": {"cell": 1.99, "O162": 0.04, "Mo257": 1.95}, "work_function_eV": 4.13, "dipole_e_Å": 1.6}]}], "note_on_the_rates": "They have each molecule wait as the bound ion, whose coverage isn't known. For the gas meeting an empty site, which is an upper limit, the fastest has a log10 rate of 4.1 per site per second at 250 °C in r²SCAN+rVV10.", "rates": {"celsius": [250, 400, 550], "gas_pressure_Pa": 10, "log10_collisions_with_a_site_per_second": [4.1, 4.1, 4.0], "the_whole_molecule": {"vibrations": "estimated", "entropy_of_adsorption_J_per_mol_K_at_400_C_and_1_bar": -172, "desorption": {"log10_prefactor_per_second_at_400_C": 16.8, "arrhenius_activation_energy_eV_at_400_C": {"r²SCAN+rVV10": 1.94, "rev-vdW-DF2": 1.35, "optB88-vdW": 1.69}, "log10_rate_constant_per_second": {"r²SCAN+rVV10": [-1.9, 2.3, 5.0], "rev-vdW-DF2": [3.8, 6.7, 8.5], "optB88-vdW": [0.5, 4.2, 6.5], "spread": [5.7, 4.4, 3.5]}}, "log10_share_of_sites_taken_if_it_did_not_react": {"r²SCAN+rVV10": [0.0, 0.0, -1.0], "rev-vdW-DF2": [-0.2, -2.6, -4.5], "optB88-vdW": [0.0, -0.4, -2.4], "spread": [0.2, 2.6, 3.5]}}, "reactions": [{"equation": "O–H* + MoCl₅ → O–MoCl₄* + HCl"}, {"equation": "O–[C₅H₁₃O₂Si]* + MoCl₅ → O–MoCl₄* + [C₅H₁₃O₂Si]Cl, where the inhibitor's group is in square brackets", "vibrations": "estimated", "over_its_transition_state_from_the_bound_molecule": {"log10_prefactor_per_second_at_400_C": 13.4, "log10_rate_constant_per_second": {"r²SCAN+rVV10": [-9.4, -4.3, -1.1], "rev-vdW-DF2": [-9.4, -4.3, -1.1], "optB88-vdW": [-8.2, -3.4, -0.3], "spread": [1.2, 0.9, 0.8]}}, "log10_rate_per_site_per_second_if_it_were_the_only_reaction": {"r²SCAN+rVV10": [-9.4, -4.3, -2.1], "rev-vdW-DF2": [-9.6, -7.0, -5.6], "optB88-vdW": [-8.2, -3.7, -2.8], "spread": [1.4, 3.3, 3.5]}}]}}, "on_the_layer_with_one_molecule_missing": {"the_layer_alone": {"room_above_the_roomiest_site_Å": 4.3, "work_function_eV": 2.99, "dipole_e_Å": 2.63}, "binding": {"doubts": ["Some of these results are doubtful; see the notes after them."], "value": {"quantity": "adsorption energy of the whole precursor, which is negative where it binds", "eV": {"r²SCAN+rVV10": -2.48, "optB88-vdW": -2.24, "rev-vdW-DF2": -1.92}, "agreement": "The slab's 3 methods with dispersion agree on the sign, and span 0.56 eV, or 23% of r²SCAN+rVV10's value."}, "held_by": "the charge that it has traded with the surface, with hydrogen bonding of its Cl to the face's H", "shortest_distances_Å": {"its Cl to the face's H": 1.92}, "height_of_its_Mo_above_the_undisturbed_layer's_highest_heavy_atom_Å": 0.1, "bader_charge_of_the_bound_molecule_e": -0.82, "notes_on_the_results": {"doubts": ["The bound precursor is partly or wholly an ion, with no bond to the face or the layer. Such ions repel, so this binding holds only for about one to a cell, and doesn't show that they would fill the sites. No hybrid checked that transfer of charge, which semilocal functionals tend to overstate."]}}, "reactions": [{"sort": "exchange of its Cl with the face's O–H", "equation": "O–H* + MoCl₅ → O–MoCl₄* + HCl", "outcome": "DFT converged a saddle, which in the learned potential leads from the whole precursor to the products. On the way in between the inhibitors, the potential found no hump that lay above both its own top of the reaction and a level 1.1 eV under the gas.", "values": [{"quantity": "energy of the saddle, from the layer and the gas apart", "eV": {"r²SCAN+rVV10": -1.86, "optB88-vdW": -1.45, "rev-vdW-DF2": -1.07}, "agreement": "The slab's 3 methods with dispersion agree on the sign, and span 0.79 eV, or 42% of r²SCAN+rVV10's value."}, {"quantity": "barrier, from the bound precursor to the saddle", "eV": {"r²SCAN+rVV10": 0.62, "optB88-vdW": 0.79, "rev-vdW-DF2": 0.85}, "agreement": "The slab's 3 methods with dispersion span 0.23 eV, or 37% of r²SCAN+rVV10's value."}, {"quantity": "that top less the same reaction's on the clean face, each from its own reactants apart, in its own cell and at its own best site, which needn't be the same one", "eV": {"r²SCAN+rVV10": -0.52, "optB88-vdW": -0.41, "rev-vdW-DF2": -0.31}, "agreement": "The slab's 3 methods with dispersion agree on the sign, and span 0.21 eV, or 40% of r²SCAN+rVV10's value."}, {"quantity": "reaction energy with all the products on the surface, from the layer and the gas apart", "eV": {"r²SCAN+rVV10": -1.94, "optB88-vdW": -1.53, "rev-vdW-DF2": -1.16}, "agreement": "The slab's 3 methods with dispersion agree on the sign, and span 0.78 eV, or 40% of r²SCAN+rVV10's value."}, {"quantity": "reaction energy with its last product in the gas, from the layer and the gas apart", "eV": {"r²SCAN+rVV10": -1.0, "optB88-vdW": -0.76, "rev-vdW-DF2": -0.46}, "agreement": "The slab's 3 methods with dispersion agree on the sign, and span 0.54 eV, or 54% of r²SCAN+rVV10's value."}], "states": [{"state": "the reaction's top", "energy_eV": -1.86, "lengths_Å": {"H158–Cl238": 1.32, "Mo237–O160": 2.6, "O153–H158": 1.85, "Mo237–Cl238": 2.62}, "height_of_its_Mo_above_the_undisturbed_layer's_highest_heavy_atom_Å": -1.0, "bonded_neighbours_Å": {"O153": "Ti147 1.96, Ti130 1.99, Ti134 2.00", "H158": "Cl238 1.32", "O160": "Ti134 2.02, Ti141 2.02, Ti128 2.04", "Mo237": "Cl241 2.31, Cl240 2.34, Cl242 2.35, Cl239 2.45, Cl238 2.62", "Cl238": "H158 1.32, Mo237 2.62"}, "bader_charges_e": {"O153": -1.24, "H158": 0.41, "O160": -1.28, "Mo237": 1.74, "Cl238": -0.37}, "moments_muB": {"cell": 2.73, "O153": 0.0, "H158": 0.0, "O160": 0.01, "Mo237": 2.23, "Cl238": 0.04}, "work_function_eV": 4.86, "dipole_e_Å": 0.94}, {"state": "the products on the surface", "energy_eV": -1.94, "lengths_Å": {"H158–Cl238": 1.38, "Mo237–O160": 2.63, "O153–H158": 2.57, "Mo237–Cl238": 2.63}, "height_of_its_Mo_above_the_undisturbed_layer's_highest_heavy_atom_Å": -0.9, "bonded_neighbours_Å": {"O153": "Ti147 1.93, Ti130 1.97, Ti134 1.98", "H158": "Cl238 1.38", "O160": "Ti134 2.00, Ti141 2.03, Ti128 2.04", "Mo237": "Cl241 2.31, Cl240 2.34, Cl242 2.36, Cl239 2.45, Cl238 2.63", "Cl238": "H158 1.38, Mo237 2.63"}, "bader_charges_e": {"O153": -1.21, "H158": 0.47, "O160": -1.27, "Mo237": 1.74, "Cl238": -0.46}, "moments_muB": {"cell": 2.72, "O153": 0.0, "H158": 0.0, "O160": 0.01, "Mo237": 2.24, "Cl238": 0.04}, "work_function_eV": 4.78, "dipole_e_Å": 1.02}, {"state": "the surface without what leaves", "energy_eV": -1.0, "lengths_Å": {"Mo237–O160": 2.4}, "height_of_its_Mo_above_the_undisturbed_layer's_highest_heavy_atom_Å": -1.1, "bonded_neighbours_Å": {"O153": "Ti147 1.93, Ti130 1.96, Ti134 1.97", "O160": "Ti141 2.05, Ti134 2.05, Ti128 2.08, Mo237 2.40", "Mo237": "Cl240 2.25, Cl242 2.26, Cl241 2.32, Cl239 2.33, O160 2.40"}, "bader_charges_e": {"O153": -1.2, "O160": -1.3, "Mo237": 1.83}, "moments_muB": {"cell": 2.26, "O153": 0.0, "O160": 0.03, "Mo237": 1.83}, "work_function_eV": 4.39, "dipole_e_Å": 1.37}], "positions_Å": {"the reaction's top": "Ti128 6.26 8.43 14.27; Ti130 10.13 5.12 14.26; Ti134 9.12 7.92 14.29; Ti141 8.10 10.71 14.26; Ti147 7.18 5.64 14.36; O153 8.82 6.21 15.28; H158 9.33 6.55 17.03; O160 7.85 9.05 15.39; Mo237 7.95 9.11 17.99; Cl238 9.87 7.33 17.95; Cl239 9.67 10.86 18.07; Cl240 6.52 7.27 17.94; Cl241 8.09 9.03 20.29; Cl242 6.16 10.64 17.96"}}], "not_searched": ["No further reaction was searched, since in the learned potential the precursor reacts freely with the face itself."], "note_on_the_rates": "They have each molecule wait as the bound ion, whose coverage isn't known. For the gas meeting an empty site, which is an upper limit, the fastest has a log10 rate of 4.1 per site per second at 250 °C in r²SCAN+rVV10.", "rates": {"celsius": [250, 400, 550], "gas_pressure_Pa": 10, "log10_collisions_with_a_site_per_second": [4.1, 4.1, 4.0], "the_whole_molecule": {"vibrations": "estimated", "entropy_of_adsorption_J_per_mol_K_at_400_C_and_1_bar": -172, "desorption": {"log10_prefactor_per_second_at_400_C": 16.8, "arrhenius_activation_energy_eV_at_400_C": {"r²SCAN+rVV10": 2.33, "rev-vdW-DF2": 1.78, "optB88-vdW": 2.09}, "log10_rate_constant_per_second": {"r²SCAN+rVV10": [-5.6, -0.6, 2.6], "rev-vdW-DF2": [-0.3, 3.5, 5.9], "optB88-vdW": [-3.4, 1.2, 4.0], "spread": [5.3, 4.1, 3.3]}}, "log10_share_of_sites_taken_if_it_did_not_react": {"r²SCAN+rVV10": [0.0, 0.0, 0.0], "rev-vdW-DF2": [0.0, -0.1, -1.9], "optB88-vdW": [0.0, 0.0, -0.3], "spread": [0.0, 0.1, 1.9]}}, "reactions": [{"equation": "O–H* + MoCl₅ → O–MoCl₄* + HCl", "vibrations": "from the clean face and estimated", "over_its_transition_state_from_the_bound_molecule": {"log10_prefactor_per_second_at_400_C": 13.4, "arrhenius_activation_energy_eV_at_400_C": {"r²SCAN+rVV10": 0.5, "rev-vdW-DF2": 0.74, "optB88-vdW": 0.68}, "log10_rate_constant_per_second": {"r²SCAN+rVV10": [8.5, 9.6, 10.3], "rev-vdW-DF2": [6.3, 7.9, 8.9], "optB88-vdW": [6.9, 8.3, 9.2], "spread": [2.2, 1.7, 1.4]}}, "log10_reverse_rate_constant_per_second": {"r²SCAN+rVV10": [12.3, 12.6, 12.8], "rev-vdW-DF2": [12.3, 12.6, 12.8], "optB88-vdW": [12.3, 12.6, 12.8], "spread": [0.0, 0.0, 0.0]}, "desorption_of_its_by_product": {"log10_prefactor_per_second_at_400_C": 14.6, "arrhenius_activation_energy_eV_at_400_C": {"r²SCAN+rVV10": 0.82, "rev-vdW-DF2": 0.58, "optB88-vdW": 0.66}, "log10_rate_constant_per_second": {"r²SCAN+rVV10": [6.7, 8.5, 9.6], "rev-vdW-DF2": [9.0, 10.3, 11.1], "optB88-vdW": [8.3, 9.7, 10.6], "spread": [2.3, 1.8, 1.5]}}, "log10_chance_that_a_colliding_molecule_reacts_before_it_leaves": {"r²SCAN+rVV10": [0.0, 0.0, 0.0], "rev-vdW-DF2": [0.0, 0.0, 0.0], "optB88-vdW": [0.0, 0.0, 0.0], "spread": [0.0, 0.0, 0.0]}, "log10_rate_per_site_per_second": {"r²SCAN+rVV10": [2.9, 4.1, 4.0], "rev-vdW-DF2": [3.0, 4.1, 4.0], "optB88-vdW": [2.8, 4.1, 4.0], "spread": [0.2, 0.0, 0.0]}}]}}, "run_times": ["annealing of the layer with the learned potential PET-MAD and D3(BJ), 2 runs (236 to 256 atoms): 519 to 2,122 s each on 16 vCPUs (AMD EPYC).", "search for the precursor's poses on the layer with the learned potential PET-MAD and D3(BJ), 2 runs (242 to 262 atoms): 971 to 2,134 s each on 16 vCPUs (AMD EPYC).", "search for the precursor's reaction in the layer with the learned potential PET-MAD and D3(BJ), 4 runs (242 to 262 atoms): 3,806 to 9,644 s each on 16 vCPUs (AMD EPYC, Intel Xeon).", "r²SCAN+rVV10 relaxation of a molecule in the DFT code, with the learned potential PET-MAD choosing the steps, 3 runs (2 to 22 atoms): 15 to 136 s each on 8 vCPUs (AMD EPYC, Intel Xeon).", "r²SCAN+rVV10 single point of a molecule in the DFT code, with a search for lower electronic states, 3 runs (2 to 22 atoms): 16 to 138 s each on 8 vCPUs (AMD EPYC, Intel Xeon).", "r²SCAN+rVV10 relaxation, with the learned potential PET-MAD choosing the steps, 12 runs (240 to 262 atoms): 193 to 2,578 s each on 32 vCPUs (AMD EPYC, Intel Xeon).", "anneals by molecular dynamics, and relaxations with a learned potential, and not DFT, 5 runs (242 to 262 atoms): 90 to 227 s each on one shared H100.", "r²SCAN+rVV10 single point, with a search for lower electronic states, 12 runs (236 to 262 atoms): 580 to 1,823 s each on 32 vCPUs (AMD EPYC, Intel Xeon).", "r²SCAN+rVV10 single point, with a search for lower electronic states (256 atoms): 1,694 s on 16 vCPUs (AMD EPYC).", "r²SCAN+rVV10 search for a saddle in the DFT code, with the learned potential PET-MAD choosing the steps, 6 runs (242 to 262 atoms): 1,500 to 4,026 s each on 32 vCPUs (AMD EPYC, Intel Xeon).", "rev-vdW-DF2 single point, with a search for lower electronic states, 2 runs (236 to 256 atoms): 2,313 to 2,975 s each on 16 vCPUs (Intel Xeon).", "optB88-vdW single point, with a search for lower electronic states, 2 runs (236 to 256 atoms): 1,841 to 2,746 s each on 16 vCPUs (Intel Xeon).", "rev-vdW-DF2 single point of a molecule in the DFT code, with a search for lower electronic states, 3 runs (2 to 22 atoms): 15 to 43 s each on 8 vCPUs (AMD EPYC, Intel Xeon).", "optB88-vdW single point of a molecule in the DFT code, with a search for lower electronic states, 3 runs (2 to 22 atoms): 11 to 44 s each on 8 vCPUs (AMD EPYC, Intel Xeon).", "rev-vdW-DF2 single point, with a search for lower electronic states, 11 runs (240 to 262 atoms): 416 to 2,329 s each on 32 vCPUs (AMD EPYC, Intel Xeon).", "optB88-vdW single point, with a search for lower electronic states, 11 runs (240 to 262 atoms): 364 to 1,452 s each on 32 vCPUs (AMD EPYC, Intel Xeon).", "r²SCAN+rVV10 relaxation, with the learned potential PET-MAD choosing the steps (236 atoms): 346 s on 16 vCPUs (Intel Xeon).", "a run of the DFT code that needed more memory (236 atoms): 1,808 s on 16 vCPUs (AMD EPYC)."]}